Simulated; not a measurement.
{"title": "Au dissolved in Ta₂C", "series": ["Au in conducting carbides, between the sites", "Au in conducting carbides, on a metal's site", "Au in conducting carbides, on a non-metal's site", "Guests in Ta₂C, between the sites", "Guests in Ta₂C, on the C site", "Guests in Ta₂C, on the Ta site"], "method": "Plane-wave PAW DFT in our DFT code, in a neutral periodic cell of the ideal crystal, of fixed size, at 0 K, with no zero-point energy or spin–orbit coupling. The learned potentials PET-MAD-S 1.6 and PET-OMat-S 1.0 proposed starting structures, and give none of the values. r²SCAN relaxed them with quicker settings: a 2×2×2 k-mesh, a smearing of 0.2 eV, coarser grids, larger cores for a host's late metals, and plane waves that fade out around 390 eV. r²SCAN's energies are single points at those structures, on a 6×6×6 mesh (interpolated from a coarser one) with that cutoff at 450 eV and a search for lower electronic and magnetic states, and are extrapolated from a smearing of 0.1 eV to none. PBEsol, RPBE and optB86b-vdW gave single points on the coarse mesh, with spin only where r²SCAN has moments and with those structures stretched to each one's own lattice, and take r²SCAN's correction for the mesh. Tantalum has 13 valence electrons.", "definitions": "A solution energy is that of putting one guest atom in the crystal, and is positive where that costs energy. The guest comes from face-centred cubic Au. A removed host atom goes to a reservoir at either of two limits. Each is where the host meets that pure element (body-centred cubic Ta; diamond) or, if that comes first, where the other element's vacancies cost nothing. Each method has its own limits, which are named as in r²SCAN. These are outer bounds, which ignore antisites, the host's other compounds and any that the guest would form. A relaxation volume is by how much the defect would swell the crystal at a fixed shape (which the bulk modulus also assumes), from the cell's pressure. The strain energy is roughly what that swelling would take off the solution energy, and hasn't been taken off. A route's highest saddle includes the making of any vacancy, and so is its activation energy in equilibrium, along its easiest direction. Routes and sites that aren't listed aren't compared, and may be lower.", "known_errors": "These solution energies haven't been checked against measurements. Interstitials' barriers in compounds haven't been checked against measurements. In compounds, activation energies were on average 51% off the measured ones, and 9 of 10 were too high. That misses our mark for the values. In tests, a final mesh 1.6 times as dense moved 9 solution energies by 0.03 eV on average (0.9% of their size, and 0.06 eV at most). Cells of twice the size moved 15 solution energies by 0.05 eV on average (1.4% of their size, and 0.19 eV at most). VASP in our DFT code's place moved 9 solution energies by 0.01 eV on average (0.3% of their size, and 0.03 eV at most).", "doubts": ["Some of these results are doubtful; see the notes after them."], "host": {"name": "Ta₂C", "structure": "anti-CdI₂ type", "space_group": "P-3m1 (164)", "r²SCAN lattice constants, Å": [3.11, 3.11, 4.942], "r²SCAN bulk modulus, GPa": 270, "supercell": "108 sites, at least 11.85 Å from their images", "formation energy, eV per atom": {"r²SCAN": -0.73, "PBEsol": -0.67, "RPBE": -0.66, "optB86b-vdW": -0.66}, "r²SCAN mean Bader charges, e": {"Ta": 1.0, "C": -2.01}, "r²SCAN chemical potentials, in eV from the pure elements'": {"Ta-rich": {"Ta": 0.0, "C": -2.19}, "C-rich": {"Ta": -1.1, "C": 0.0}}}, "sites": {"on the Ta site": {"solution energy, eV": {"against pure Ta": {"r²SCAN": 3.61, "PBEsol": 3.43, "RPBE": 3.43, "optB86b-vdW": 3.38}, "Ta-rich": {"r²SCAN": 3.61, "PBEsol": 3.43, "RPBE": 3.43, "optB86b-vdW": 3.38}, "C-rich": {"r²SCAN": 2.51, "PBEsol": 2.43, "RPBE": 2.44, "optB86b-vdW": 2.39}}, "agreement": "r²SCAN, PBEsol, RPBE and optB86b-vdW put its value against pure Ta from 3.38 to 3.61 eV, a spread of 6% of r²SCAN's value.", "in r²SCAN": {"guest's nearest atoms' distances, Å": {"C": [2.53, 2.53, 2.53], "Ta": [2.79, 2.79, 2.79, 3.09, 3.09, 3.09, 3.09, 3.09, 3.09]}, "guest's moment, μB": 0.0, "relaxation volume, Å³": 1.6, "those distances in the perfect crystal, Å": {"C": [2.19, 2.19, 2.19]}, "guest's distance from the site, Å": 0.37, "largest move of a host atom, Å": 0.12, "strain energy of the fixed cell, eV": 0.0, "atoms around the guest (x y z from it, Å)": "C 1.62 -0.94 1.70; C 0.00 1.88 1.70; C -1.62 -0.94 1.70; Ta 0.00 -1.83 -2.11; Ta 1.58 0.91 -2.11; Ta -1.58 0.91 -2.11; Ta 1.55 -2.64 0.39; Ta 3.06 -0.02 0.39; Ta -1.55 -2.64 0.39; Ta 1.51 2.66 0.39; Ta -3.06 -0.02 0.39; Ta -1.52 2.66 0.39; Ta 0.00 -1.76 2.86; Ta 1.52 0.88 2.86; Ta -1.52 0.88 2.86"}}, "on the C site": {"solution energy, eV": {"against pure C": {"r²SCAN": 8.43, "PBEsol": 7.94, "RPBE": 7.92, "optB86b-vdW": 7.95}, "Ta-rich": {"r²SCAN": 6.24, "PBEsol": 5.94, "RPBE": 5.94, "optB86b-vdW": 5.96}, "C-rich": {"r²SCAN": 8.43, "PBEsol": 7.94, "RPBE": 7.92, "optB86b-vdW": 7.95}}, "agreement": "r²SCAN, PBEsol, RPBE and optB86b-vdW put its value against pure C from 7.92 to 8.43 eV, a spread of 6% of r²SCAN's value.", "in r²SCAN": {"guest's nearest atoms' distances, Å": {"Ta": [2.38, 2.38, 2.38, 3.04, 3.04, 3.04, 3.04, 3.04, 3.04]}, "guest's Bader charge, e": -1.7, "guest's Bader volume, Å³": 21.3, "guest's moment, μB": 0.0, "relaxation volume, Å³": 19.3, "those distances in the perfect crystal, Å": {"Ta": [2.19, 2.19, 2.19, 2.19, 2.19, 2.19]}, "guest's distance from the site, Å": 1.23, "largest move of a host atom, Å": 0.59, "strain energy of the fixed cell, eV": 0.21, "atoms around the guest (x y z from it, Å)": "Ta 2.06 1.19 -0.12; Ta 0.00 -2.38 -0.12; Ta -2.06 1.19 -0.12; Ta 1.55 -0.89 -2.46; Ta 0.00 1.79 -2.46; Ta 1.57 -0.91 2.44; Ta -1.55 -0.89 -2.46; Ta 0.00 1.81 2.44; Ta -1.57 -0.91 2.44; C 1.59 -2.75 1.25; C 3.18 0.00 1.25; C 1.59 2.75 1.25; C -1.59 2.75 1.25; C -3.18 0.00 1.25; C -1.59 -2.75 1.25"}}, "added, as an interstitial": {"solution energy, eV": {"r²SCAN": 7.13, "PBEsol": 6.55, "RPBE": 6.74, "optB86b-vdW": 6.61}, "agreement": "r²SCAN, PBEsol, RPBE and optB86b-vdW put it from 6.55 to 7.13 eV, a spread of 8% of r²SCAN's value.", "in r²SCAN": {"form": "The guest lies off the sites, 1.35 Å from the nearest. Empty or shared site: C (1.4 Å from the guest). An atom of C (3.7 Å from the guest) lies off the sites, 2.14 Å from an atom of Ta.", "guest's nearest atoms' distances, Å": {"Ta": [2.37, 2.37, 2.37, 2.96, 2.96, 2.96]}, "guest's Bader charge, e": -1.74, "guest's Bader volume, Å³": 21.2, "guest's moment, μB": 0.0, "relaxation volume, Å³": 22.6, "atoms around the guest (x y z from it, Å)": "Ta -2.05 -1.18 -0.01; Ta 0.00 2.37 -0.01; Ta 2.05 -1.18 -0.01; Ta -1.55 0.90 2.35; Ta 1.55 0.90 2.35; Ta 0.00 -1.79 2.35; Ta -1.57 0.90 -2.52; Ta 0.00 -1.81 -2.52; Ta 1.57 0.90 -2.52; C -1.60 2.77 -1.35; C -1.60 -2.77 -1.35; C -3.20 0.00 -1.35; C 1.60 2.77 -1.35; C 3.20 0.00 -1.35; C 1.60 -2.77 -1.35", "strain energy of the fixed cell, eV": 0.29}}}, "compared": {"Ta-rich": {"lowest of these sites": {"r²SCAN": "Ta site", "PBEsol": "Ta site", "RPBE": "Ta site", "optB86b-vdW": "Ta site"}, "each route's highest saddle over the guest on its lowest site, eV": {"as an interstitial": {"r²SCAN": 7.18, "PBEsol": 6.68, "RPBE": 6.71, "optB86b-vdW": 6.68}, "by Ta vacancies": {"r²SCAN": 7.72, "PBEsol": 7.43, "RPBE": 7.18, "optB86b-vdW": 7.34}}, "lowest of these routes": {"r²SCAN": "as an interstitial", "PBEsol": "as an interstitial", "RPBE": "as an interstitial", "optB86b-vdW": "as an interstitial"}}, "C-rich": {"lowest of these sites": {"r²SCAN": "Ta site", "PBEsol": "Ta site", "RPBE": "Ta site", "optB86b-vdW": "Ta site"}, "each route's highest saddle over the guest on its lowest site, eV": {"as an interstitial": {"r²SCAN": 8.28, "PBEsol": 7.68, "RPBE": 7.71, "optB86b-vdW": 7.67}, "by Ta vacancies": {"r²SCAN": 6.62, "PBEsol": 6.43, "RPBE": 6.18, "optB86b-vdW": 6.34}}, "lowest of these routes": {"r²SCAN": "by Ta vacancies", "PBEsol": "by Ta vacancies", "RPBE": "by Ta vacancies", "optB86b-vdW": "by Ta vacancies"}}}, "notes_on_the_results": {"doubts": ["In r²SCAN the guest and a vacancy on the Ta sites still attract by 0.47 eV when 4.38 Å apart. If that comes from the cell's size, that site's solution, binding and activation energies are off by up to as much.", "The route by Ta vacancies has doubts, which its own record lists."]}, "run_times": ["r²SCAN relaxation of the perfect supercell, in our DFT code (108 atoms): 64 s on 16 vCPUs (AMD EPYC).", "r²SCAN single points at the full cutoff, on the fine mesh with a search for lower electronic states, and on the coarse mesh, in our DFT code, 8 runs (108 to 109 atoms): 650 to 2,217 s each on 16 vCPUs (AMD EPYC, AMD EPYC 9755, Intel Xeon, Intel Xeon 6975P-C).", "single points in PBEsol, RPBE, optB86b-vdW, in our DFT code, 4 runs (108 to 109 atoms): 95 to 831 s each on 8 vCPUs (AMD EPYC, AMD EPYC 9755, Intel Xeon).", "relaxations of a reference crystal or molecule in each functional, in our DFT code, 8 runs (1 to 8 atoms): 5 to 25 s each on 8 vCPUs (AMD EPYC, Intel Xeon).", "a search for single sites' forms with the learned potential PET-OMat-S 1.0, which only proposes structures, 2 runs (108 atoms): 71 to 108 s each on 4 vCPUs (AMD EPYC).", "r²SCAN relaxations of one site, in our DFT code, 2 runs (108 atoms): 188 to 218 s each on 8 vCPUs (AMD EPYC, Intel Xeon).", "a search for forms and paths with the learned potential PET-OMat-S 1.0, which only proposes structures, 2 runs (109 atoms): 1,034 to 1,449 s each on 8 vCPUs (AMD EPYC, Intel Xeon).", "a stretch of the search for the lowest path, which is many r²SCAN relaxations and elastic bands, in our DFT code, 8 runs (109 atoms): 3 to 2,958 s each on 16 vCPUs (AMD EPYC, Intel Xeon).", "a search for forms and paths with the learned potential PET-MAD-S 1.6, which only proposes structures (109 atoms): 3,705 s on 8 vCPUs (AMD EPYC)."]}